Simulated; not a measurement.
{"property": "core-level binding energies and their shifts (XPS)", "surface": "bare NiAl(110)", "species": "SiH(NMe2)3 (tris(dimethylamino)silane), adsorbed whole. 2 of its N are each bonded to 1 Al of the surface.", "structure_from": "r²SCAN+rVV10 in our DFT code relaxed it, after a search with a learned potential. It's the lowest structure found in which the adsorbate stays whole, but the search also met a lower product of a reaction. In that functional it lies at -1.08 eV from the clean slab and the free adsorbate.", "series": ["Core levels after adsorption of the dimethylaminosilanes on bare NiAl(110), changing the number of amino groups", "Core levels after adsorption of SiH(NMe2)3 on bare silicides and aluminides, changing the compound"], "slab": "The slab was cut from the bulk crystal, with 4 atomic layers. The lowest 2 are held at the bulk's places. Here its cell has 32 Ni, 32 Al, Si, 19 H, 6 C and 3 N in all, on 0.92 nm², which makes 1.08 of the added species per nm².", "definition": "A binding energy is the energy that takes one electron out of that atom's core shell, with the other electrons relaxed and the nuclei held, as in the main line of an X-ray photoelectron spectrum (XPS). It counts from the Fermi level. For a shift from a gas, the clean face's work function is added. A shift is this line less the other, so that a positive one is a higher binding energy. Its initial-state part is the change in the depth of the shell's Kohn–Sham level without a hole, and its final-state part is the rest, which is negative where the hole is better screened. Satellites, multiplets and vibrations are left out.", "method": "Plane-wave PAW DFT in VASP 6.6.1, in r²SCAN, RPBE and PBEsol, all on that one structure, with a cutoff of 450 eV, real-space projectors, Gaussian smearing of 0.15 eV, a Γ-centred 3×3 mesh, and the Coulomb kernel cut off across the vacuum. The PAW files are Ni, Al_GW, Si_GW, H, C and N_GW. Each energy is the difference of two self-consistent total energies, with and without the hole (ΔSCF). The hole is spherical and has no spin, and the rest of the core is frozen. The runs have no spin. The electron goes to the Fermi level. Our own classical correction, for a charge and its mirror image with the calculated dipole, takes out the repulsion of the hole's periodic images. Charges are Bader's, from critic2, and count the hole's own. They're only a rough guide to a shift, since a hole makes its atom's basin swell, and the border between two atoms of one element moves easily. So a species' gain of Bader electrons overstates what the hole draws from the slab, most of all where its atom is bonded to the surface. A bond here is a distance within about 0.4 Å of the sum of two covalent radii.", "scale": "The calculation gives only differences, so each functional is made to match one measured line of each element, which no shift depends on: Si 2p3/2 at 107.1 eV in SiH4 gas (our estimate from the 107.3 eV that Ozaki et al., 2016 give for Si 2p, which we take for the doublet's centre); N 1s at 405.52 eV in NH3 gas (as given by Jana and Herbert, 2023); C 1s at 290.84 eV in CH4 gas (as given by Wang and Chong, 2025); Al 2p3/2 at 72.7 eV from the Fermi level in aluminium (as given by Preobrajenski et al., 2021); Ni 2p3/2 at 852.8 eV from the Fermi level in NiAl (as given by Hsu et al., 1988).", "known_errors": "Our lab check was on faces of metals, clean and with atoms or small molecules. r²SCAN missed 19 measured shifts of the substrate's own top atoms by 0.07 eV on average, or 20% of their mean size (RPBE by 0.06 eV and PBEsol by 0.06 eV), and by 0.1 at most, and had the right sign in 15 of the 15 of 0.2 eV or more. It missed 34 binding energies by 0.20 eV on average, or 0.05% (RPBE by 0.26 eV and PBEsol by 0.27 eV), and by 0.7 at most. In a change of those from one species or surface to another it missed by 0.29 eV, or 23% of the changes' mean size. That met our own marks. It had no case like this one, with such a species on this sort of substrate, so these values' errors may be larger. The scale of Al is set in a metallic crystal, and carries over to other materials less well. On such scales r²SCAN's binding energies of gases were off from measurements by -0.1 to +0.1 eV for Sn, -1.2 to -0.3 eV for Ti, -1.1 to -0.3 eV for Cr, +0.3 to +0.4 eV for Fe and +0.2 to +0.9 eV for Co (at most 0.3%), and no other element was tested. A distance between such a line and another element's has that error too, and shifts between like compounds should be surer. On the molecules by which we chose the PAW files, r²SCAN's shifts differed on average from those of all-electron PySCF, whose whole core relaxes, by 0.18 eV for Si (7%; 6 molecules; 0.11 eV in the final-state part alone), 0.04 eV for N (1%; 8 molecules; 0.02 eV in the final-state part alone), 0.05 eV for C (1%; 10 molecules; 0.03 eV in the final-state part alone), 0.15 eV for Al (6%; 6 molecules; 0.09 eV in the final-state part alone) and 0.08 eV for Ni (8%; 3 molecules; 0.23 eV in the final-state part alone). In tests on Al, Cu or Ru, a line moved by 0.02 eV on average and 0.07 at most with the holes twice as far apart, at the same coverage (6 holes, in PBEsol); by 0.01 eV on average and 0.02 at most with a finer k-mesh (6 holes, in PBEsol); by 0.04 eV on average and 0.14 at most with a cutoff of 600 eV and exact projectors (6 holes, in r²SCAN). At the top of a tall species the holes' distance moved one by 0.11 eV. No thicker slab of a metal was tested. No shift of a surface species from a free molecule was checked against measurements, and such a one also has the error of the face's vacuum level. The lines are for this coverage, and include the field of the species in the other cells. In three PBEsol tests outside metals, a quarter of the coverage moved a line by 0.14 to 0.37 eV, or 14 to 27% of the species' change to the vacuum level. A line also depends on its structure: bonds 0.02 Å shorter moved one molecule's Hf 4f by 0.22 eV.", "substrate": {"about": "Its own lines are of a hole in a supercell of 128 atoms of the bulk crystal, at the slab's calculated lattice. The scales' crystals have lattices of their own, so even a pure metal's line can differ a little from the one that sets its scale.", "binding_energy_eV": {"Ni 2p3/2": {"r²SCAN": 852.87, "RPBE": 852.87, "PBEsol": 852.87}, "Al 2p3/2": {"r²SCAN": 72.42, "RPBE": 72.48, "PBEsol": 72.46}}, "clean_face's_work_function_eV": {"r²SCAN": 4.83, "RPBE": 4.62, "PBEsol": 4.81}, "work_function_with_the_species_in_r²SCAN_eV": 2.63}, "lines": [{"line": "Si 2p3/2", "atom": "Si1", "which_is": "Si in SiH(NMe2)3, bonded to H and 3 N", "atoms_like_it_with_itself": 1, "bond_lengths_ang": {"H": [1.47], "N": [1.71, 1.78, 1.78]}, "height_over_the_clean_face's_outermost_heavy_atom_ang": 3.1, "doubt": "With a hole in every cell the work function is under 2 eV, so the species probably draws too many electrons. In one such test, putting the holes twice as far apart cut those by 30%, and the line by 0.11 eV.", "binding_energy_eV": {"r²SCAN": 102.22, "RPBE": 102.15, "PBEsol": 102.05}, "shifts": [{"from": "free SiH(NMe2)3's Si bonded to H and 3 N", "eV": {"r²SCAN": 0.89, "RPBE": 0.7, "PBEsol": 0.78}, "initial-state_part_in_r²SCAN_eV": 2.76, "final-state_part_in_r²SCAN_eV": -1.87}], "in_r²SCAN": {"bader_charge_without_and_with_the_hole_e": [2.93, 2.52], "species'_gain_of_bader_electrons_with_the_hole": 0.47, "correction_for_the_hole's_images_already_included_eV": -0.08}}, {"line": "N 1s", "atom": "N2", "which_is": "N in SiH(NMe2)3, bonded to 2 C and Si, and to Al of the surface", "atoms_like_it_with_itself": 2, "bond_lengths_ang": {"C": [1.48, 1.49], "Si": [1.78], "surface Al": [2.28]}, "height_over_the_clean_face's_outermost_heavy_atom_ang": 2.5, "doubt": "With a hole in every cell the work function is under 2 eV, so the species probably draws too many electrons. In one such test, putting the holes twice as far apart cut those by 30%, and the line by 0.11 eV.", "binding_energy_eV": {"r²SCAN": 399.9, "RPBE": 399.89, "PBEsol": 399.97}, "shifts": [{"from": "free SiH(NMe2)3's N bonded to 2 C and Si", "eV": {"r²SCAN": 0.97, "RPBE": 0.8, "PBEsol": 0.87}, "initial-state_part_in_r²SCAN_eV": 3.16, "final-state_part_in_r²SCAN_eV": -2.19}], "in_r²SCAN": {"bader_charge_without_and_with_the_hole_e": [-1.59, -1.37], "species'_gain_of_bader_electrons_with_the_hole": 0.37, "correction_for_the_hole's_images_already_included_eV": -0.06}}, {"line": "C 1s", "atom": "C3", "which_is": "C in SiH(NMe2)3, bonded to 3 H and N", "atoms_like_it_with_itself": 6, "bond_lengths_ang": {"H": [1.09, 1.09, 1.1], "N": [1.48]}, "height_over_the_clean_face's_outermost_heavy_atom_ang": 3.0, "doubt": "With a hole in every cell the work function is under 2 eV, so the species probably draws too many electrons. In one such test, putting the holes twice as far apart cut those by 30%, and the line by 0.11 eV.", "binding_energy_eV": {"r²SCAN": 286.26, "RPBE": 286.21, "PBEsol": 286.15}, "shifts": [{"from": "free SiH(NMe2)3's C bonded to 3 H and N", "eV": {"r²SCAN": -0.04, "RPBE": -0.22, "PBEsol": -0.15}, "initial-state_part_in_r²SCAN_eV": 2.02, "final-state_part_in_r²SCAN_eV": -2.06}], "in_r²SCAN": {"bader_charge_without_and_with_the_hole_e": [0.27, -0.82], "species'_gain_of_bader_electrons_with_the_hole": 0.41, "range_of_the_like_atoms'_initial-state_shifts_from_this_one_eV": [-0.02, 0.39], "correction_for_the_hole's_images_already_included_eV": -0.06}}, {"line": "N 1s", "atom": "N4", "which_is": "N in SiH(NMe2)3, bonded to 2 C and Si", "atoms_like_it_with_itself": 1, "bond_lengths_ang": {"C": [1.45, 1.45], "Si": [1.71]}, "height_over_the_clean_face's_outermost_heavy_atom_ang": 4.8, "doubt": "With a hole in every cell the work function is under 2 eV, so the species probably draws too many electrons. In one such test, putting the holes twice as far apart cut those by 30%, and the line by 0.11 eV. The hole draws much of an electron from the slab, although it lies over 4 Å above the surface. That state may be weak in a spectrum, whose main line would then lie higher.", "binding_energy_eV": {"r²SCAN": 400.19, "RPBE": 400.05, "PBEsol": 400.18}, "shifts": [{"from": "free SiH(NMe2)3's N bonded to 2 C and Si", "eV": {"r²SCAN": 1.29, "RPBE": 0.99, "PBEsol": 1.09}, "initial-state_part_in_r²SCAN_eV": 2.45, "final-state_part_in_r²SCAN_eV": -1.16}], "in_r²SCAN": {"bader_charge_without_and_with_the_hole_e": [-1.56, -1.34], "species'_gain_of_bader_electrons_with_the_hole": 0.58, "correction_for_the_hole's_images_already_included_eV": -0.08}}, {"line": "Al 2p3/2", "atom": "Al5", "which_is": "surface Al bonded to 6 Ni and 2 Al, and to N of the species", "atoms_like_it_with_itself": 2, "bond_lengths_ang": {"Ni": [2.5, 2.51, 2.51, 2.51, 2.71, 2.71], "Al": [2.87, 2.88], "species N": [2.28]}, "height_over_the_clean_face's_outermost_heavy_atom_ang": 0.2, "binding_energy_eV": {"r²SCAN": 72.67, "RPBE": 72.73, "PBEsol": 72.72}, "shifts": [{"from": "the substrate's own line", "eV": {"r²SCAN": 0.25, "RPBE": 0.26, "PBEsol": 0.27}, "initial-state_part_in_r²SCAN_eV": 0.43, "final-state_part_in_r²SCAN_eV": -0.18}], "in_r²SCAN": {"bader_charge_without_and_with_the_hole_e": [1.64, 0.17], "correction_for_the_hole's_images_already_included_eV": 0.0}}], "agreement_of_the_functionals": {"shifts_whose_sign_they_agree_on": 4, "shifts_whose_sign_they_disagree_on": 0, "other_shifts_within_0.1_eV_of_zero_in_one_or_more": 1, "their_mean_span": "0.17 eV, or 25% of the shifts' mean size"}, "clean_face's_top_atoms'_binding_energies_in_r²SCAN_eV": ["Al bonded to 6 Ni and 4 Al, 0.0 Å deep: 72.25", "Al bonded to 8 Ni and 6 Al, 2.1 Å deep: 72.27"], "structure": {"about": "In Å, with z along the outward normal. The atoms with lines are numbered, and the rest of the species and the slab's nearest atoms follow.", "cell_ang": [[11.43, 0.0, 0.0], [-5.715, 8.082, 0.0], [0.0, 0.0, 23.0]], "atoms": ["Si1 0.00 0.00 0.00", "N2 1.48 0.81 -0.57", "C3 1.76 2.17 -0.07", "N4 0.01 -0.19 1.70", "Al5 1.44 0.85 -2.85", "H 0.00 -1.36 -0.55", "C -2.60 -0.07 -0.11", "N -1.49 0.81 -0.56", "C -1.77 2.17 -0.05", "H -2.62 -0.14 0.98", "H -2.51 -1.06 -0.56", "H -3.55 0.36 -0.45", "H -0.98 2.86 -0.35", "H -1.88 2.17 1.04", "H -2.69 2.52 -0.51", "C 2.60 -0.06 -0.12", "H 2.50 -1.06 -0.56", "H 2.61 -0.13 0.98", "H 3.54 0.36 -0.46", "H 1.84 2.17 1.03", "H 0.99 2.87 -0.40", "H 2.70 2.52 -0.50", "C 0.01 0.87 2.69", "C 0.07 -1.50 2.31", "H -0.03 1.85 2.22", "H 0.91 0.84 3.32", "H -0.86 0.79 3.36", "H -0.80 -1.67 2.97", "H 0.07 -2.28 1.55", "H 0.97 -1.62 2.92", "Al -1.44 0.85 -2.85", "Ni 2.85 2.86 -3.29", "Ni 0.00 -1.17 -3.27", "Ni 2.85 -1.18 -3.30", "Ni 0.00 2.86 -3.29", "Ni 0.00 0.84 -5.15", "Ni 2.82 0.84 -5.18", "Ni 2.86 6.90 -3.30", "Ni 2.85 -5.22 -3.29", "Al 4.30 0.84 -3.14", "Al 1.41 -7.24 -3.14", "Al 1.42 2.86 -5.19", "Al 1.42 -1.18 -5.18", "Al 1.42 4.88 -3.11", "Al -1.43 4.88 -3.10", "Al 1.43 -3.20 -3.10", "Al 4.28 4.88 -3.11"]}, "run_times": ["the ground state of a slab in VASP, in PBEsol and then RPBE and then r²SCAN (93 atoms): 1,538 s on 16 vCPUs (AMD EPYC).", "a core hole of a slab in VASP, in PBEsol and then RPBE and then r²SCAN, 5 runs (93 atoms): 802 to 1,509 s each on 16 vCPUs (AMD EPYC, Intel Xeon)."]}